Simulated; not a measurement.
{"formula": "Ag2AlBS4", "space_group": "I-4", "property": "point defect", "of": {"defect": "N on S's site"}, "method": {"name": "r²SCAN supercell at one k-point, searched from several starting structures in PBEsol, corrected for its size, and set against HSE06's band edges", "program": "VASP 6.6.1, with our DFT code for the band edges and the permittivity, and pydefect 0.10.1 for the correction", "known_error": "Twenty-four acceptors' levels were 0.26 eV from measured ones on average, and mostly too deep; formation energies were 0.5 eV off for Schottky and Frenkel pairs, nearly all in halides, and a like calculation of neutral oxygen vacancies was 0.8 eV off."}, "notes": ["Charges from +3 to −1 were calculated, in a supercell of 48 atoms whose images lie 10.0 Å apart. There, at one mean-value k-point, away from Γ, VASP relaxed 16 defect structures with PBEsol, and then, with r²SCAN, the best at each charge that the defect held. A relaxation stops, often at its first step in the second functional, once it is predicted to gain under 4 meV more in the first or 8 meV in the second, and that gain is counted. One that runs out of steps may have up to 50 meV left. The size correction (after Kumagai and Oba) uses a static permittivity of 8.0 to 8.7 by axis.", "Only the nearest neighbours are listed, so longer bonds may be left out.", "The remaining notes are on the crystal's structure and ground state.", "r²SCAN puts Cu's and Ag's filled d levels too high, so such a compound's gap is typically 0.6 to 1.1 eV too narrow, and can close."], "caution": "Some of these results are doubtful; see the notes after them.", "structure": {"cell": {"a": 5.59, "c": 9.546}, "sites": [["Ag", "2a", 0, 0, 0], ["Ag", "2c", 0, 0.5, 0.25], ["Al", "2b", 0, 0, 0.5], ["B", "2d", 0, 0.5, 0.75], ["S", "8g", 0.1821, 0.2784, 0.6353]], "relaxed_in": "r²SCAN", "starting_structure": "a calculated one from the Alexandria database"}, "values": {"stable_charges": null, "transition_levels": null, "formation_energy_with_fermi_level_at_valence_band_top_eV": null, "formation_energy_with_fermi_level_in_mid_gap_eV": null}, "ground_state": {"method": "r²SCAN", "program": "our DFT code", "energy_above_hull_meV_per_atom": 28, "magnetic_order": "none"}, "notes_on_the_results": {"notes": ["The band edges are HSE06's, by our DFT code, 3.2 eV apart. Aligned by the mean electrostatic potential, HSE06's valence-band top lies 0.53 eV below r²SCAN's, and its conduction-band bottom 0.16 eV above r²SCAN's, whose gap is 2.54 eV with the supercell's settings. Unless it is said below, a deep level stays put while those edges move, so its depth changes by that edge's shift.", "The defect's levels aren't settled, since at a charge of 0 the whole cell rearranged. Started from the same rearrangement, the perfect supercell gains nothing that matters in PBEsol, so the rearrangement is the defect's own, and reaches too far for this cell.", "The study goes on without counting those runs of the defect, so none of the numbers below is settled. As the Fermi level rises through the gap, the defect's charge goes from 0 to −1. (0/−1) lies 0.53 eV above the valence-band top and 2.70 eV below the conduction-band bottom: its hole traps itself on and around one N (one with 2 Ag, 1 Al and 1 B neighbours). That comes from the closed shell's own orbital, counted from the band edge, which avoids the self-interaction that spreads such a carrier. This level moves with that edge, so HSE06's shift is no part of its depth. In our tests a carrier that spreads this far over its neighbours came out 0.2 to 0.3 eV too deep in a cell of the usual size.", "At a charge of −1, it has 1 B at 1.44 Å, 1 Al at 1.81 Å and 2 Ag at 2.29 to 2.35 Å, where S had 1 B at 1.94 Å, 1 Al at 2.26 Å and 2 Ag at 2.52 to 2.60 Å, and lies 0.3 Å off the site. At a charge of 0 the defect has the trapped hole. 26% of its orbital is on one N, with 35% in all on two Ag and 6% on one S nearby. The N's bond to B, of 1.44 Å, lengthens by 0.05 Å, its bond to Al, of 1.81 Å, lengthens by 0.06 Å, and its 2 bonds to Ag, of 2.29 to 2.35 Å, shorten by 0.03 Å.", "Formation energy, not settled: 2.44 eV with the Fermi level in mid-gap (3.52 eV at the valence-band top and 0.82 eV at the conduction-band bottom), under the conditions of growth that favour the defect most, with chemical potentials, counted from the elements at 0 K, of −1.75 eV for N and −0.18 eV for S, in equilibrium with solid AgBS₂ (structure by analogy), solid BN from the Materials Project, solid BS₂ and solid Ag₃BS₃ (structure by analogy). These energies put the crystal 28 meV per atom above its competing phases of other formulas, which is within the functional's error, so it is taken as level with them, which narrows the chemical potentials' range or fixes them.", "At a charge of 0 the defect can capture an electron from the conduction-band bottom, which frees 2.70 eV. Its luminescence isn't settled, since its levels aren't, so these numbers are only for information. The atoms then move, by 2.5 amu^½ Å in mass-weighted distance, and give 0.25 eV to phonons, so the emission peaks at 2.45 eV. Of that relaxation, 0.10 eV is the correction for the cell's size, mostly for the ions' polarisation beyond it. The motion and its forces are only those within the cell. By the forces that set off that motion, the phonons' mean energy is 72 meV, and so the Huang–Rhys factor is 3.5. That makes the band 0.32 eV wide at half its height in the cold, and 0.34 eV at 300 K. The two states' parabolas cross 6.0 eV up, which is the classical barrier to capture without light. Any error in HSE06's gap passes into these energies.", "At a charge of 0 and −1 at least one starting structure didn't settle, or rearranged the whole cell, and is left out.", "These further numbers aren't settled. A state at a charge of +2 isn't counted, since this method can't put a further, loosely held hole on the same footing as the trapped first one. A state at a charge of 0 isn't counted, since the whole cell rearranged. If they are counted, then by r²SCAN's own states, at +3, +2, +1, 0 and −1, without the trapped one, (+2/−1) lies 0.09 eV above the valence-band top, and the uncounted state at a charge of 0 misses being stable by 2.25 eV."]}, "run_times": {"this_property": ["Our DFT code, r²SCAN single point (8 atoms, 4×4×4 k-mesh): 12 s on 4 vCPUs (AMD EPYC 7R43).", "Our DFT code, HSE06 single point with band energies (8 atoms, 4×4×4 k-mesh, bands at 1 k-point): 19 s on 16 vCPUs (Intel Xeon).", "Our DFT code, r²SCAN single point with band energies (8 atoms, 128 k-points, bands at 4 k-points): 8 s on 4 vCPUs (Intel Xeon Platinum 8488C).", "Our DFT code, r²SCAN DFPT Γ-point phonons, permittivity and Born charges with their ground state (8 atoms, 5×5×5 k-mesh, further k-points of its own for the field's response): 19 s on 16 vCPUs (AMD EPYC).", "pydefect, finite-size charge corrections, 22 runs: 1 to 3 s each on 4 vCPUs, summing to 44 s.", "Its runs, timed or not, include those on the perfect crystal, and any on an element, but not those behind its hull of competing phases."]}}